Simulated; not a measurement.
{"formula": "SrAg2GaAl", "space_group": "Imm2", "property": "Bader charges", "method": {"name": "r²SCAN, with Bader's analysis of the density", "program": "our DFT code", "known_error": "In our tests on over 100 crystals, our DFT code's and VASP's mean charges of an element differed by 0.01 e in the median, and by about 0.3 e at most, in perchlorates, where our DFT code's match a calculation with all the electrons."}, "notes": ["Sites are numbered by element in the order of the structure's list, and are given only where an element's atoms differ by 0.05 e or more.", "A Bader charge is not an oxidation state: in a salt it's usually smaller, and in an alloy it also counts how the atoms share the space.", "Our own script averages the atoms' charges, and gives any maximum of the density on a bond between two like atoms of a non-metal or metalloid to those atoms.", "Electrons between the atoms, as in an electride, count as an atom's unless the density has a maximum there."], "structure": {"cell": {"a": 4.443, "b": 4.542, "c": 10.969}, "sites": [["Sr", "2a", 0, 0, 0], ["Ag", "2a", 0, 0, 0.3839], ["Ag", "2b", 0, 0.5, 0.7347], ["Ga", "2a", 0, 0, 0.6211], ["Al", "2b", 0, 0.5, 0.2492]], "relaxed_in": "r²SCAN", "starting_structure": "a calculated one from the Alexandria database"}, "values": {"mean_charges_e": {"Sr": 1.41, "Ag": -0.69, "Ga": -0.81, "Al": 0.78}, "charges_of_unlike_sites_e": {"Ag1": -0.92, "Ag2": -0.46}, "mean_basin_volumes_Å3": {"Sr": 19.8, "Ag": 25.0, "Ga": 24.6, "Al": 16.2}}, "ground_state": {"method": "r²SCAN", "program": "our DFT code", "energy_above_hull_meV_per_atom": 55, "magnetic_order": "none"}, "run_times": {"this_property": ["Our DFT code, r²SCAN single point with Bader charges (5 atoms, 864 k-points): 28 s on 4 vCPUs (AMD EPYC)."]}}